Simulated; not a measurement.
{"stack_from_the_bottom_up": "Al-terminated CuAl2(110) | 2 atomic planes of TiN(001) | Al-terminated CuAl2(110)", "subject": "The electrical resistance and the adhesion of a thin crystalline layer between two conductors, as at the floor of a via in a chip's wiring.", "series": ["Conductors on both sides of 2 atomic planes of TiN(001) (what changes is the conductor, and with it the match of the lattices)", "Films of TiN(001) between two crystals of Al-terminated CuAl2(110) (what changes is the film's thickness)"], "method": {"structure": "Plane-wave PAW r²SCAN in our DFT code, at 0 K, with a smooth cutoff centred on 510 eV and no spin–orbit coupling. The slab has 214 atoms and 104 Å², with vacuum beyond it and a dipole correction. Its crystals share one plane lattice, at which each bulk was relaxed along the normal. Each lead's outer planes keep that bulk's spacing, and the upper ones move as one block. The rest was relaxed with 8 k-points in the plane and 0.2 eV of Gaussian smearing, without spin.", "search": "The learned potentials PET-MAD-XS and PET-MAD proposed forms, in 945 relaxations and short anneals. Those varied each crystal's translation and twin, and the number of each lead's atoms at its face (by whole formula units), which come from or go to its bulk. 2 of 2 independent searches ended within 0.01 J/m² of PET-MAD's lowest. r²SCAN relaxed 6 forms, and a further search followed. It held a compound lead's face at a fixed, higher count of atoms, in 8 separate runs on the same potentials, with 705 relaxations and anneals in all. Added atoms could reach further out by their own volume, but forms whose first layers mixed were set aside. One more start came from our earlier trials on this stack, with other seeds or settings. Searches like the first, with that room, went on from its lowest forms for 450 more. r²SCAN relaxed 23 new forms, and the lowest of all that kept both leads' crystals whole is given. The faces, their terminations and orientation, and the repeat were chosen, and not searched. The interfaces were kept sharp, so mixing and reaction weren't tried.", "resistance": "Landauer transmission at zero bias between two semi-infinite perfect crystals, from plane-wave PAW DFT in our DFT code, in r²SCAN, PBEsol and LAK (the meta-GGA of Lebeda, Aschebrock and Kümmel), all on one structure. The junction's potential comes from a slab of 364 atoms, with about 15 Å or more of each crystal, k-points that span 38 Å or more, a Gaussian smearing of 0.1 eV and no search for lower electronic states. Each crystal's potential comes from a bulk run of its own. The plane waves fade out smoothly around 510 eV in r²SCAN, 480 eV in PBEsol and 570 eV in LAK. The conductance per area, G, is averaged over the electrons' energies at 300 K, with the atoms at rest, and is summed over 50 inequivalent k-points in r²SCAN, on a fixed mesh of 12×8. With G₁ and G₂ the perfect crystals' ballistic conductances, the specific resistance is 1/G − (1/G₁ + 1/G₂)/2, a formula that takes the arriving electrons' directions to be randomised. 1 fΩ m² is 10⁻¹⁵ Ω m².", "adhesion": "The work of adhesion parts two materials. A bare lead is left with a perfect, pure face, for which any atoms come from or go to its bulk, and a film stays on its other side. The stack has the same layers from both ends, so only its upper side was parted. Each half keeps the stack's plane lattice, and was shaken and relaxed by r²SCAN, with no search for reconstructions. The energies are single points with 18 k-points and 0.15 eV of smearing, extrapolated to none, each with a search for lower electronic states, which tries other magnetic orders in r²SCAN only. PBEsol and RPBE use r²SCAN's structures, scaled evenly to their own mean volume of the two leads."}, "checks_and_errors": {"resistance": "This method missed its lab check. On sharp joins of 27 pairs of elemental metals, the main method differed from the resistances measured in cold, mostly sputtered multilayers by a factor of 1.8 on average, with 16 too high, and several off by over threefold. A magnet counted by a quarter of the sum of its two spins' resistances. Without the 4 pairs that mix most in those samples the mean factor was 1.6. Where two pairs' measurements differ by over 75%, it ordered them rightly 83% of the time. Through a layer of h-BN it was many orders of magnitude under the one measurement, whose transferred sheet may not have been in clean contact. We found no usable measurement for a conducting liner, a residue or a compound's join. As a second code, SIESTA with TBtrans repeated 88 of our smaller junctions in PBEsol, on the same structures and by the same formula. Of those, 53 had a liner or residue, and 81 were drawn at random. It gave no result on 2 more. It hadn't finished 2 more. Our DFT code's whole resistance differed from SIESTA's by a median 1.9%, and by at most 17%.", "adhesion": "Works of adhesion missed our lab check, on 12 similar pairs, nearly all with Cu. Clean cells at 0 K differed from the measurements, most of which were made hot, by 99% of their size on average (10 too high).", "our_tests_of_these_stacks": "In 12 stacks, longer leads with refined k-points moved the resistance by under 4%, but by 9% through graphene. In eight, denser k-points moved the work by under 1%. Relaxing 4 Å more of each lead moved the work by up to 3%, and the resistance by up to 4% in six joins and by 5, 9 and 21% through three crystalline films. In 11 such stacks drawn at random, a search of twice the effort from another seed found a form over 0.01 J/m² lower once, by 0.08 J/m². The match matters more: Mo(001) | TiN(001) | Mo(001) had about three times the resistance and twice the adhesion with Mo[100] along TiN[110], atom for atom, as with their cube axes aligned, at 8:9 cells. ", "limits": "The film has no vacancies or grain boundaries, and its atoms are at rest, so it lacks a real film's own resistivity, and its resistance needn't rise with its thickness. A real liner is often amorphous, off its formula or oxidised. A small repeat has no widely spaced misfit dislocations, and fixes the crystals' orientation and strain."}, "layers_in_r²SCAN": {"lower CuAl2": {"crystal": "θ phase", "surface_cells": 5, "principal_strains_in_the_plane_percent": [1.5, 0.3], "strain_along_the_normal_percent": -0.8}, "TiN": {"crystal": "rock salt", "surface_cells": 12, "principal_strains_in_the_plane_percent": [-0.7, -2.8], "height_from_its_lowest_atom_to_its_highest_A": 2.49, "mean_and_largest_distance_of_an_atom_from_its_crystal's_site_A": [0.1, 0.2], "least_angle_between_its_closest_rows_of_metal_atoms_and_those_of_the_crystal_below_deg": 16}, "upper CuAl2": {"crystal": "θ phase", "surface_cells": 5, "principal_strains_in_the_plane_percent": [1.5, 0.3], "strain_along_the_normal_percent": -0.8, "least_angle_between_its_closest_rows_of_metal_atoms_and_those_of_the_crystal_below_deg": 16}, "atoms_added_to_the_lower_and_the_upper_lead's_perfect_face": [3, 3]}, "resistance": {"by_method": {"r²SCAN": {"specific_resistance_fOhm_m2": 2.8, "conductance_per_fOhm_m2": 0.2549, "perfect_crystal's_ballistic_conductance_per_fOhm_m2": 0.893, "percent_of_channels_reflected": 71.4, "change_in_the_resistance_on_every_other_k_point_percent": 2.2}, "PBEsol": {"specific_resistance_fOhm_m2": 2.62, "conductance_per_fOhm_m2": 0.2698, "perfect_crystal's_ballistic_conductance_per_fOhm_m2": 0.923, "percent_of_channels_reflected": 70.8, "change_in_the_resistance_on_every_other_k_point_percent": 2.8}, "LAK": {"specific_resistance_fOhm_m2": 2.85, "conductance_per_fOhm_m2": 0.2503, "perfect_crystal's_ballistic_conductance_per_fOhm_m2": 0.876, "percent_of_channels_reflected": 71.4, "change_in_the_resistance_on_every_other_k_point_percent": 2.4}}, "range_across_methods_as_percent_of_their_mean": 8.4, "what_it_adds_to_a_via_of_10_by_10_nm_in_r²SCAN_ohm": 28.0}, "adhesion": {"TiN | upper CuAl2": {"work_of_adhesion_J_m2": {"r²SCAN": 1.25, "PBEsol": 1.38, "RPBE": 0.8}, "work_functions_of_the_parted_faces_in_r²SCAN_eV": {"lower half": 2.56, "upper half": 4.38}}}, "with_copper_for_comparison": {"Cu(111) | 2 atomic planes of TiN(001) | Cu(111)": {"specific_resistance_fOhm_m2": {"r²SCAN": 1.26, "PBEsol": 1.24, "LAK": 1.28}, "work_of_adhesion_J_m2": {"r²SCAN": 1.48, "PBEsol": 1.62, "RPBE": 0.89}}}, "bonds_and_charges_in_r²SCAN": {"lower CuAl2 | TiN": {"spacing_of_the_two_first_layers_A": 2.06, "their_ranges_of_heights_A": [0.37, 0.38], "pairs_of_the_two_materials": {"Al-N": {"shortest_A": 1.87, "within_2.3_A": {"per_nm2": 4.8, "mean_A": 2.04}}, "Al-Ti": {"shortest_A": 2.72, "within_3.19_A": {"per_nm2": 19.3, "mean_A": 2.97}}, "Cu-N": {"shortest_A": 1.96, "within_2.44_A": {"per_nm2": 1.9, "mean_A": 1.99}}, "Cu-Ti": {"shortest_A": 2.63, "within_3.32_A": {"per_nm2": 15.4, "mean_A": 2.98}}}, "atoms_at_the_interface": {"lower CuAl2": {"Al": {"atoms": 5}, "Cu": {"atoms": 2}}, "TiN": {"Ti": {"atoms": 12}, "N": {"atoms": 12}}}}, "TiN | upper CuAl2": {"spacing_of_the_two_first_layers_A": 2.06, "their_ranges_of_heights_A": [0.38, 0.36], "pairs_of_the_two_materials": {"N-Al": {"shortest_A": 1.86, "within_2.3_A": {"per_nm2": 4.8, "mean_A": 2.04}}, "N-Cu": {"shortest_A": 1.96, "within_2.44_A": {"per_nm2": 1.9, "mean_A": 1.99}}, "Ti-Al": {"shortest_A": 2.72, "within_3.19_A": {"per_nm2": 19.3, "mean_A": 2.97}}, "Ti-Cu": {"shortest_A": 2.63, "within_3.32_A": {"per_nm2": 15.4, "mean_A": 2.98}}}, "atoms_at_the_interface": {"TiN": {"Ti": {"atoms": 12}, "N": {"atoms": 12}}, "upper CuAl2": {"Al": {"atoms": 5}, "Cu": {"atoms": 2}}}}, "the leads' deeper relaxed planes": {"lower CuAl2": {"Al": {"atoms": 20}, "Cu": {"atoms": 10}}, "upper CuAl2": {"Al": {"atoms": 20}, "Cu": {"atoms": 10}}}}, "notes": ["The given form has 3 atoms added to each lead's perfect face. That takes diffusion, so a real interface needn't reach it. ", "The lower CuAl2 is Al-terminated as cut and when bare, but here its first layer is 5 Al + 2 Cu.", "The upper CuAl2 is Al-terminated as cut and when bare, but here its first layer is 5 Al + 2 Cu.", "In r²SCAN, PBEsol and LAK: a crystal's potential in the slab strays from its bulk's by over 0.15 eV somewhere, so the slab may be too short.", "The first layer of a lead with added atoms, whose spacing is given, ends at the widest gap in height that begins within 1 Å of its outermost atom."], "structure": {"about": "The relaxed slab. Its first 35 atoms and its next 35 are perfect crystal, which the lower and the upper lead continue.", "cell_A": [[8.3926, 0.0, 0.0], [-4.0501, 12.3561, 0.0], [0.0, 0.0, 41.0]], "atoms_A": [["Al", 0.599, 0.921, 10.711], ["Al", 0.657, 5.863, 10.711], ["Al", 0.716, 10.806, 10.711], ["Al", 4.824, 3.392, 10.711], ["Al", 4.883, 8.334, 10.711], ["Al", 6.236, 0.975, 9.357], ["Al", 6.295, 5.918, 9.357], ["Al", -2.039, 10.86, 9.357], ["Al", 2.069, 3.446, 9.357], ["Al", 2.128, 8.389, 9.357], ["Al", -0.813, 3.338, 9.357], ["Al", -0.755, 8.28, 9.357], ["Al", 3.354, 0.866, 9.357], ["Al", 3.412, 5.809, 9.357], ["Al", 3.471, 10.751, 9.357], ["Al", 4.824, 3.392, 8.004], ["Al", 4.883, 8.334, 8.004], ["Al", 0.599, 0.921, 8.004], ["Al", 0.657, 5.863, 8.004], ["Al", 0.716, 10.806, 8.004], ["Cu", 4.795, 0.921, 7.256], ["Cu", 4.853, 5.863, 7.256], ["Cu", -3.481, 10.806, 7.256], ["Cu", 0.628, 3.392, 7.256], ["Cu", 0.686, 8.334, 7.256], ["Cu", 2.828, 12.041, 7.248], ["Cu", -1.456, 4.628, 7.248], ["Cu", -1.397, 9.57, 7.248], ["Cu", 2.711, 2.156, 7.248], ["Cu", 2.77, 7.099, 7.248], ["Al", 6.908, 2.156, 6.5], ["Al", -1.426, 7.099, 6.5], ["Al", -1.368, 12.041, 6.5], ["Al", 2.741, 4.628, 6.5], ["Al", 2.799, 9.57, 6.5], ["Al", 0.685, 11.313, 28.932], ["Al", 0.626, 6.37, 28.932], ["Al", 0.568, 1.428, 28.932], ["Al", 4.852, 8.842, 28.932], ["Al", 4.793, 3.899, 28.932], ["Al", -2.071, 11.367, 30.286], ["Al", 6.264, 6.425, 30.286], ["Al", 6.205, 1.482, 30.286], ["Al", 2.096, 8.896, 30.286], ["Al", 2.038, 3.953, 30.286], ["Al", 3.323, 1.374, 30.286], ["Al", -0.786, 8.787, 30.286], ["Al", -0.844, 3.845, 30.286], ["Al", 3.44, 11.258, 30.286], ["Al", 3.381, 6.316, 30.286], ["Al", 0.568, 1.428, 31.639], ["Al", 4.852, 8.842, 31.639], ["Al", 4.793, 3.899, 31.639], ["Al", 0.685, 11.313, 31.639], ["Al", 0.626, 6.37, 31.639], ["Cu", 0.597, 3.899, 32.387], ["Cu", -3.512, 11.313, 32.387], ["Cu", 4.822, 6.37, 32.387], ["Cu", 4.764, 1.428, 32.387], ["Cu", 0.655, 8.842, 32.387], ["Cu", 2.68, 2.664, 32.395], ["Cu", -1.428, 10.077, 32.395], ["Cu", -1.487, 5.135, 32.395], ["Cu", 6.847, 0.192, 32.395], ["Cu", 2.739, 7.606, 32.395], ["Al", 2.651, 0.192, 33.143], ["Al", -1.457, 7.606, 33.143], ["Al", 6.877, 2.664, 33.143], ["Al", 2.768, 10.077, 33.143], ["Al", 2.71, 5.135, 33.143], ["Ti", 2.683, 0.58, 18.696], ["Ti", 0.662, 2.679, 18.717], ["Ti", -1.473, 4.686, 18.713], ["Ti", 4.822, 6.687, 18.929], ["Ti", 2.752, 8.686, 18.906], ["Ti", 0.604, 10.822, 18.772], ["Ti", 4.741, 2.677, 18.72], ["Ti", 2.717, 4.694, 18.882], ["Ti", 0.656, 6.696, 18.944], ["Ti", -1.415, 8.803, 18.795], ["Ti", -3.399, 10.831, 18.741], ["Ti", 6.87, 0.549, 18.659], ["N", 2.7, 2.65, 18.851], ["N", 0.629, 4.689, 18.826], ["N", -1.456, 6.72, 18.917], ["N", 4.861, 8.753, 18.752], ["N", 2.797, 10.819, 18.744], ["N", 4.766, 0.557, 18.594], ["N", 4.811, 4.68, 18.829], ["N", 2.743, 6.697, 18.954], ["N", 0.674, 8.758, 18.775], ["N", -1.397, 10.857, 18.768], ["N", 0.592, 0.565, 18.579], ["N", 6.897, 2.631, 18.776], ["Ti", 2.697, 2.59, 20.934], ["Ti", 0.562, 4.597, 20.93], ["Ti", -1.46, 6.696, 20.949], ["Ti", 4.963, 8.811, 20.872], ["Ti", 2.815, 10.945, 20.736], ["Ti", 4.795, 0.589, 20.715], ["Ti", 4.876, 4.6, 20.926], ["Ti", 2.747, 6.727, 20.984], ["Ti", 0.573, 8.802, 20.903], ["Ti", -1.412, 10.829, 20.85], ["Ti", 0.567, 0.58, 20.702], ["Ti", 6.899, 2.582, 20.764], ["N", 2.719, 4.645, 20.871], ["N", 0.632, 6.711, 21.065], ["N", -1.429, 8.775, 20.877], ["N", -3.5, 10.874, 20.87], ["N", 6.873, 0.579, 20.688], ["N", 4.805, 2.596, 20.818], ["N", 4.85, 6.72, 21.049], ["N", 2.77, 8.813, 20.899], ["N", 0.705, 10.878, 20.892], ["N", 2.68, 0.556, 20.727], ["N", 0.595, 2.587, 20.822], ["N", -1.477, 4.625, 20.795], ["Al", 4.774, 0.795, 16.536], ["Al", 4.825, 5.812, 16.031], ["Al", 4.809, 8.54, 16.686], ["Al", 0.591, 0.804, 16.537], ["Al", 0.679, 5.802, 16.083], ["Cu", 0.758, 10.78, 15.631], ["Cu", 4.836, 3.27, 15.699], ["Cu", -1.434, 6.926, 16.899], ["Cu", 4.838, 10.789, 15.658], ["Cu", 0.612, 3.277, 15.724], ["Cu", -1.416, 9.353, 15.755], ["Cu", 2.705, 1.957, 15.839], ["Cu", 2.764, 7.159, 15.777], ["Cu", 6.866, 0.061, 15.537], ["Cu", -1.454, 4.674, 15.656], ["Al", -1.397, 11.908, 15.106], ["Al", 2.726, 4.449, 15.089], ["Al", 2.819, 9.399, 14.602], ["Al", 6.94, 2.291, 14.49], ["Al", -1.441, 7.081, 14.535], ["Al", 1.407, 12.015, 13.531], ["Al", 5.496, 4.598, 13.556], ["Al", -2.852, 9.502, 13.589], ["Al", 1.303, 2.098, 13.587], ["Al", 1.371, 7.052, 13.611], ["Al", -0.026, 9.491, 13.63], ["Al", 4.069, 2.1, 13.617], ["Al", 4.203, 7.116, 13.584], ["Al", 4.284, 12.114, 13.531], ["Al", 0.003, 4.646, 13.562], ["Al", 2.832, 9.564, 12.023], ["Al", 6.919, 2.151, 11.936], ["Al", -1.444, 7.099, 11.969], ["Al", -1.406, 12.083, 12.335], ["Al", 2.722, 4.633, 12.379], ["Cu", 2.76, 7.061, 11.48], ["Cu", 2.824, 12.021, 11.444], ["Cu", -1.455, 4.626, 11.438], ["Cu", -1.382, 9.618, 11.497], ["Cu", 2.709, 2.185, 11.493], ["Cu", 0.69, 8.34, 11.481], ["Cu", 4.761, 0.901, 11.48], ["Cu", 4.821, 5.822, 11.464], ["Cu", -3.454, 10.82, 11.435], ["Cu", 0.655, 3.428, 11.433], ["Al", 2.787, 10.524, 16.902], ["Cu", 6.898, 2.431, 16.827], ["Al", 0.742, 8.53, 16.674], ["Al", 4.844, 6.488, 23.106], ["Al", 4.792, 1.474, 23.607], ["Al", 0.761, 11.096, 22.956], ["Al", 0.633, 6.478, 23.105], ["Al", 0.546, 1.485, 23.553], ["Cu", 4.809, 8.859, 24.014], ["Cu", 4.782, 4.014, 23.948], ["Cu", 2.66, 0.353, 22.746], ["Cu", 0.731, 8.849, 23.987], ["Cu", 0.612, 4.008, 23.923], ["Cu", -1.409, 10.288, 23.889], ["Cu", -1.481, 5.329, 23.812], ["Cu", 6.854, 0.134, 23.866], ["Cu", 2.751, 7.216, 24.11], ["Cu", 2.678, 2.609, 23.988], ["Al", -1.426, 7.734, 24.54], ["Al", 6.892, 2.834, 24.554], ["Al", 2.747, 10.248, 25.033], ["Al", 2.674, 4.988, 25.157], ["Al", 2.663, 0.204, 25.11], ["Al", 4.159, 7.626, 26.114], ["Al", 4.121, 2.683, 26.086], ["Al", 0.026, 10.139, 26.053], ["Al", -0.08, 5.189, 26.056], ["Al", 8.246, 0.235, 26.032], ["Al", -2.801, 10.151, 26.015], ["Al", 5.546, 5.183, 26.03], ["Al", 5.413, 0.17, 26.061], ["Al", 1.282, 7.527, 26.114], ["Al", 1.221, 2.637, 26.083], ["Al", 2.735, 10.084, 27.613], ["Al", 2.698, 5.141, 27.71], ["Al", 2.668, 0.192, 27.675], ["Al", -1.42, 7.563, 27.311], ["Al", 6.896, 2.654, 27.265], ["Cu", 6.857, 0.228, 28.164], ["Cu", 2.744, 7.627, 28.199], ["Cu", 2.68, 2.665, 28.206], ["Cu", -1.443, 10.029, 28.147], ["Cu", -1.484, 5.103, 28.151], ["Cu", -3.515, 11.305, 28.162], ["Cu", 4.856, 6.388, 28.163], ["Cu", 4.795, 1.467, 28.18], ["Cu", 0.629, 8.828, 28.208], ["Cu", 0.57, 3.862, 28.211], ["Al", 2.781, 9.105, 22.741], ["Cu", 2.72, 4.85, 22.82], ["Al", -3.57, 11.107, 22.97]]}, "run_times": ["r²SCAN relaxation of a bulk crystal, in our DFT code, 2 runs (6 atoms): 15 to 16 s each on 16 vCPUs (AMD EPYC).", "r²SCAN relaxation of a bulk crystal, in our DFT code (2 atoms): 6 s on 8 vCPUs (AMD EPYC).", "r²SCAN relaxation of the bulk crystals on their common plane lattice, in our DFT code (2 atoms): 106 s on 16 vCPUs (AMD EPYC).", "search for the stack's forms with the learned potentials PET-MAD-XS and PET-MAD, 4 runs (217 to 238 atoms): 936 to 3,296 s each on 16 vCPUs (AMD EPYC, Intel Xeon).", "r²SCAN relaxation of the stack, in our DFT code, 6 runs (214 to 220 atoms): 422 to 1,142 s each on 32 vCPUs (AMD EPYC, Intel Xeon).", "r²SCAN single point of a strained bulk crystal, in our DFT code, 2 runs (6 atoms): 98 to 104 s each on 16 vCPUs (AMD EPYC).", "search at one count of a lead's atoms with the learned potentials PET-MAD-XS and PET-MAD, 8 runs (217 to 244 atoms): 462 to 1,750 s each on 16 vCPUs (AMD EPYC).", "r²SCAN relaxation of the stack, in our DFT code, 20 runs (214 to 244 atoms): 31 to 57 s each on one H100.", "r²SCAN single point, in our DFT code, 3 runs (131 to 214 atoms): 67 to 114 s each on one H100.", "r²SCAN relaxation of one of the parted halves, in our DFT code, 2 runs (80 to 131 atoms): 14 to 18 s each on one H100.", "PBEsol relaxation of a bulk crystal, in our DFT code, 2 runs (6 atoms): 12 to 13 s each on 16 vCPUs (AMD EPYC).", "PBEsol single point, in our DFT code, 3 runs (131 to 214 atoms): 46 to 56 s each on one H100.", "RPBE relaxation of a bulk crystal, in our DFT code, 2 runs (6 atoms): 21 s each on 16 vCPUs (AMD EPYC).", "RPBE single point, in our DFT code, 3 runs (131 to 214 atoms): 36 to 52 s each on one H100.", "r²SCAN single point, in our DFT code (80 atoms): 1,419 s on 16 vCPUs (AMD EPYC 9755).", "PBEsol single point, in our DFT code (80 atoms): 289 s on 16 vCPUs (AMD EPYC).", "RPBE single point, in our DFT code (80 atoms): 525 s on 16 vCPUs (AMD EPYC 9755).", "PBEsol single point of a strained bulk crystal, in our DFT code, 2 runs (6 atoms): 55 to 62 s each on 16 vCPUs (AMD EPYC).", "RPBE single point of a strained bulk crystal, in our DFT code, 2 runs (6 atoms): 57 to 67 s each on 16 vCPUs (AMD EPYC).", "r²SCAN transmission in our DFT code, 2 runs (364 atoms): 171 to 185 s each on one H100.", "PBEsol transmission in our DFT code, 2 runs (364 atoms): 149 to 154 s each on one H100.", "LAK transmission in our DFT code, 2 runs (364 atoms): 204 s each on one H100."]}